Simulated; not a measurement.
{"formula": "LaPdGaAl2", "space_group": "Imm2", "property": "relaxed structure and formation energy", "method": {"name": "r²SCAN", "program": "dft", "known_error": "On alloys and other crystals with few anions or none in our tests, it missed measured formation enthalpies by 0.05 eV per atom and volumes by 1.5% on average. Its competing phases and elements may have used any of our builds. Put on one zero, their energies agreed within 0.13 meV per atom in nine of ten, but about one magnetic run in fifty ended in another state."}, "notes": ["A learned potential took the relaxation's first steps, and DFT finished it. No distortion of lower symmetry was looked for, except any that an order of spins or orbitals brings, so the crystal may be unstable against one.", "The hull is built from a list of measured and predicted phases of these elements, in the same method. Most of those were relaxed by a learned potential and then loosely by DFT, which in a few left the potential's cell as it was.", "In our tests the cohesive energies of 22 transition metals missed by 0.4 eV per atom on average, and a compound carries its elements' errors in proportion.", "The states at the Fermi level are averaged over about 0.1 eV.", "A label such as Al1 counts that element's sites, in the structure's order.", "Our list of phases has no other structure of this formula, so none was compared."], "structure": {"cell": {"a": 4.321, "b": 4.413, "c": 10.636}, "sites": [["La", "2a", 0, 0, 0], ["Pd", "2a", 0, 0, 0.3626], ["Ga", "2b", 0, 0.5, 0.2446], ["Al", "2a", 0, 0, 0.5949], ["Al", "2b", 0, 0.5, 0.7462]], "relaxed_in": "r²SCAN", "before_relaxation": {"source": "a calculated one from the Alexandria database", "space_group": "Imm2", "cell": {"a": 4.332, "b": 4.442, "c": 10.648}, "sites": [["La", "2a", 0, 0, 0], ["Pd", "2a", 0, 0, 0.3616], ["Ga", "2b", 0, 0.5, 0.2433], ["Al", "2a", 0, 0, 0.5936], ["Al", "2b", 0, 0.5, 0.7435]]}}, "values": {"formation_energy_eV_per_atom": -0.745, "energy_above_hull_meV_per_atom": 66, "cohesive_energy_eV_per_atom": 4.36, "band_gap_eV": 0.0, "states_at_fermi_level_per_eV_per_atom": 0.44, "unenhanced_sommerfeld_coefficient_mJ_per_K2_per_mol_of_atoms": 1.05, "density_g_per_cm3": 6.04, "volume_Å3_per_atom": 20.28, "magnetic_order": "none", "dimensions_of_bonding": 3, "is_polar": true, "nearest_neighbours_Å": {"Pd–Al": 2.47, "Pd–Ga": 2.54, "La–Al": 3.25}, "neighbours": {"La": "8 Al (4 at 3.25, 2 at 3.39 and 2 at 3.49 Å), 4 Ga (2 at 3.41 and 2 at 3.47 Å) and 4 Pd at 3.42 Å", "Pd": "3 Al (1 at 2.47 and 2 at 2.49 Å), 2 Ga at 2.54 Å and 4 La at 3.42 Å", "Ga": "2 Pd at 2.54 Å, 6 Al (2 at 2.68 and 4 at 3.09 Å) and 4 La (2 at 3.41 and 2 at 3.47 Å) [distorted cuboctahedron]", "Al1": "1 Pd at 2.47 Å, 2 Ga at 2.68 Å, 2 Al at 2.73 Å and 4 La at 3.25 Å", "Al2": "2 Pd at 2.49 Å, 2 Al at 2.73 Å, 4 Ga at 3.09 Å and 4 La (2 at 3.39 and 2 at 3.49 Å) [distorted cuboctahedron]"}, "lowest_mixture_of_other_formulas": [{"formula": "LaPd2Al5", "space_group": "Immm", "share_of_atoms": 0.4, "formation_energy_eV_per_atom": -0.754, "structure_is_by_analogy": true}, {"formula": "LaGa2", "space_group": "P6/mmm", "share_of_atoms": 0.3, "formation_energy_eV_per_atom": -0.819, "structure_is_from": "the Materials Project"}, {"formula": "LaPd2Al3", "space_group": "P6/mmm", "share_of_atoms": 0.3, "formation_energy_eV_per_atom": -0.877, "structure_is_from": "the Materials Project"}], "energy_above_that_mixture_meV_per_atom": 66}, "notes_on_the_results": {"notes": ["The formation energy is relative to double hcp La, fcc Pd (ferromagnetic in r²SCAN, unlike the real metal; the moments lower that metal by about 10 meV per Pd atom), α-Ga and fcc Al.", "No lower state came from starting with parallel or opposed spins."]}, "run_times": {"relaxation_and_ground_state": ["The learned potential PET-MAD, first guess at the structure, which DFT may not use (5 atoms): 8 s on 4 vCPUs (Intel Xeon).", "r²SCAN single point, 10 runs: from 8 s (5 atoms, 320 k-points, light settings) to 29 s (10 atoms, 160 k-points, spin-polarised, light settings) on 4 vCPUs (AMD EPYC), summing to 2.3 min.", "r²SCAN single point, 3 runs (10 atoms, spin-polarised, light settings): from 16 s (216 k-points) to 17 s (240 k-points) on 16 vCPUs (AMD EPYC), summing to 50 s.", "r²SCAN relaxation (5 atoms, 432 k-points, 5 steps): 20 s on 4 vCPUs (AMD EPYC).", "r²SCAN relaxation (5 atoms, 864 k-points, 4 steps): 9 s on 16 vCPUs (AMD EPYC).", "r²SCAN single point with band energies (5 atoms, 480 k-points, bands at 348 k-points): 24 s on 4 vCPUs (AMD EPYC).", "Together these used 29 vCPU-minutes."]}}